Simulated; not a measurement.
{"formula": "NiTiO3", "space_group": "P1", "property": "Bader charges", "method": {"name": "r²SCAN+U (U = 2.4 eV on Ni and 1.4 eV on Ti), with Bader's analysis of the density", "program": "our DFT code", "known_error": "In our tests on over 100 crystals, our DFT code's and VASP's mean charges of an element differed by 0.01 e in the median, and by about 0.3 e at most, in perchlorates, where our DFT code's match a calculation with all the electrons."}, "notes": ["Sites are numbered by element in the order of the structure's list, and are given only where an element's atoms differ by 0.05 e or more.", "A Bader charge is not an oxidation state: in a salt it's usually smaller, and in an alloy it also counts how the atoms share the space.", "Our own script averages the atoms' charges, and gives any maximum of the density on a bond between two like atoms of a non-metal or metalloid to those atoms.", "The remaining notes are on the crystal's structure and ground state.", "In our tests on oxides of divalent Mn or Ni, the gap in r²SCAN with a U was mostly too narrow, by up to 1.8 eV.", "r²SCAN+U can choose the wrong magnetic order, or give one to a crystal that really has none."], "caution": "The crystal's structure or ground state is in some doubt; see the notes after the results.", "values": {"mean_charges_e": {"Ni": 1.36, "Ti": 2.36, "O": -1.24}, "charges_of_unlike_sites_e": {"O1": -1.24, "O2": -1.23, "O3": -1.28, "O4": -1.24, "O5": -1.24, "O6": -1.22, "O7": -1.25, "O8": -1.23, "O9": -1.24, "O10": -1.23, "O11": -1.24, "O12": -1.24, "O13": -1.23, "O14": -1.24, "O15": -1.22, "O16": -1.25, "O17": -1.23, "O18": -1.24}, "mean_basin_volumes_Å3": {"Ni": 8.8, "Ti": 6.9, "O": 11.6}}, "structure": {"cell": {"a": 5.029, "b": 5.443, "c": 12.514, "alpha": 93.11, "beta": 90.22, "gamma": 117.32}, "sites": [["Ni", "1a", 0, 0, 0], ["Ni", "1a", 0.0042, 0.0003, 0.5001], ["Ni", "1a", 0.3437, 0.674, 0.6665], ["Ni", "1a", 0.6013, 0.2026, 0.0984], ["Ni", "1a", 0.6712, 0.3358, 0.33], ["Ni", "1a", 0.9374, 0.8776, 0.765], ["Ti", "1a", 0.2712, 0.5496, 0.9297], ["Ti", "1a", 0.2888, 0.5493, 0.4393], ["Ti", "1a", 0.3326, 0.6531, 0.1654], ["Ti", "1a", 0.6344, 0.2155, 0.5973], ["Ti", "1a", 0.6564, 0.3224, 0.8331], ["Ti", "1a", 0.9469, 0.8902, 0.2668], ["O", "1a", 0.0111, 0.6952, 0.9], ["O", "1a", 0.0513, 0.3818, 0.0715], ["O", "1a", 0.125, 0.6103, 0.2994], ["O", "1a", 0.1589, 0.9284, 0.1404], ["O", "1a", 0.2265, 0.1659, 0.3579], ["O", "1a", 0.28, 0.8314, 0.5239], ["O", "1a", 0.3618, 0.3728, 0.5619], ["O", "1a", 0.3821, 0.0587, 0.7346], ["O", "1a", 0.4411, 0.271, 0.9592], ["O", "1a", 0.4935, 0.6026, 0.8071], ["O", "1a", 0.5501, 0.8196, 0.0302], ["O", "1a", 0.5973, 0.5128, 0.1959], ["O", "1a", 0.6843, 0.0292, 0.2325], ["O", "1a", 0.6874, 0.7033, 0.3975], ["O", "1a", 0.7742, 0.9524, 0.6333], ["O", "1a", 0.8425, 0.2877, 0.469], ["O", "1a", 0.8912, 0.4944, 0.6949], ["O", "1a", 0.9235, 0.1824, 0.8672]], "relaxed_in": "r²SCAN+U (U = 2.4 eV on Ni and 1.4 eV on Ti)", "starting_structure": "a calculated one from the Alexandria database"}, "ground_state": {"method": "r²SCAN+U", "program": "our DFT code", "energy_above_hull_meV_per_atom": 16, "magnetic_order": "ferrimagnetic", "kind_of_order_is_decided_in_this_method": false}, "notes_on_the_results": {"notes": ["The remaining notes are on the crystal's structure and ground state.", "The crystal lies 16 meV per atom above another structure of this formula, a measured one (COD 9007389) in space group R-3.", "The magnetic order is undecided, since the lowest states are too close to rank with confidence. Its opposed Ni moments are equal, as in an antiferromagnet, and it counts as ferrimagnetic only because no symmetry relates their sites."]}, "run_times": {"this_property": ["Our DFT code, r²SCAN+U single point with Bader charges (30 atoms, 192 k-points, spin-polarised): 3.3 min on 16 vCPUs (AMD EPYC)."]}}